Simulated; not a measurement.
{"material": "amorphous Si₁O₀.₄₄N₁.₀₄ on 3C-SiC", "family": "amorphous insulators on silicon, germanium and other cubic channels", "design": {"channel": "3C-SiC", "host": "Si", "guest": null, "share": 0.5, "nitrogen": 0.7}, "what": "one periodic stack of amorphous Si₁O₀.₄₄N₁.₀₄ and 3C-SiC(001), with two interfaces", "formula": "C60N56O24Si114", "method": "A stack is periodic, with two abrupt interfaces on 3C-SiC(001), and has no native oxide, interlayer, hydrogen or fixed charge. Both of the channel's faces end in Si. The insulator has just enough extra anions to take the electrons of the faces' cut bonds. The insulator was melted and quenched between the faces by the learned potential PET-MAD, with every mass set to 25 u, under restraints that keep the channel whole, its back bonds free of anions, the anions apart and the film unpolarised. Then r²SCAN relaxed it for up to about eight steps at one k-point, with the channel's inner planes held, and lined up the two sides by the potentials at their atoms. The insulator's edges are medians over 5 cells of the glass alone, which PET-MAD quenched and r²SCAN relaxed. They are from PBE0 with 1/ε∞ of exact exchange, in one snapshot of PET-MAD's zero-point and 300 K vibrations. The channel's edges are HSE06's at r²SCAN's lattice, with the valence edge raised as spin–orbit coupling raises r²SCAN's. The code is our DFT code, but for the channel's lattice and spin–orbit shift and the glass's ε∞, which are VASP's.", "check_against_measurements": {"summary": "This method failed its check, against internal photoemission from one group on 12 channels and photoemission from seven groups on silicon. Between channels, a change in the insulator's conduction edge over the channel's valence edge was 0.68 eV off (root mean square), where 0.5 was allowed and predicting no change gives 0.70. A change of insulator was 0.69 eV off for electrons, against 0.64, and 0.87 for holes, against 0.92. Without silica, both were about twice as far off as predicting no change. Against internal photoemission, the conduction edges of insulators other than silica lay 0.5 eV too low on silicon, on average, and 0.5 eV too high on germanium. Barriers for holes were 0.7 eV too high on average, and Al₂O₃'s and HfO₂'s on silicon 0.9 to 2.3 eV too high. Nine of the alloy channels weren't compared, SiGe among them. The channel's gap, which the barrier for electrons subtracts, is unchecked, as are the density, the permittivity and the bonds.", "properties": {}}, "caveats": ["The potential feels no long-range field, and it sets where the ions near the interface end up, and so the interface's dipole. Melting eight pairs again in r²SCAN moved their mean barriers by up to 0.7 eV, and the standard errors leave that out.", "A stack has a gap if r²SCAN gives it over 0.3 eV at its one k-point. The others are averaged in, and the mean is unsound if they are the majority.", "By our own rule, a cell is partly crystallised if its cations' strongest Bragg peak is over half a perfect crystal's. Glassy ones have 0.15 to 0.4 of it, and some lie between.", "The hybrid's gaps of these glasses can miss those of real films by about 2 eV either way. Silica's is 9.9 eV against a measured 8.9 (Afanas'ev and Stesmans, 2000)."], "this_stack": {"electron_barrier_ev": 3.406, "hole_barrier_ev": 0.161, "r2scan_gap_at_one_k_point_ev": 0.249}, "mean_of_all_stacks": {"electron_barrier_ev": 3.211, "hole_barrier_ev": 0.356, "percent_with_a_gap": 80.0}, "partly_crystallised": false, "strongest_bragg_peak_of_the_cations": 0.19, "mean_atom_of_the_channel_faces": {"bonds_to_insulator_anions": 2.0, "bonds_to_insulator_cations": 0.0, "bonds_along_the_face": 0.0, "share_with_under_four_bonds": 0.0}, "largest_force_left_ev_angstrom": 0.121, "quench_ps": 13.8, "structure_from_learned_potential": {"lattice_angstrom": [[8.708, 4.354, 0.0], [-4.354, 8.708, 0.0], [0.0, 0.0, 30.485]], "sites_fractional": [["Si", 0.0058, 0.0006, 0.4278], ["Si", 0.3012, 0.0993, 0.4282], ["Si", 0.208, 0.4035, 0.4321], ["Si", 0.5083, 0.4972, 0.4319], ["Si", 0.4008, 0.798, 0.4252], ["Si", 0.6967, 0.8971, 0.4263], ["Si", 0.6125, 0.2012, 0.433], ["Si", 0.9099, 0.3062, 0.4361], ["Si", 0.802, 0.601, 0.4314], ["Si", 0.0979, 0.6997, 0.4275], ["C", 0.2519, 0.2526, 0.3947], ["C", 0.3507, 0.9516, 0.3915], ["C", 0.4522, 0.6438, 0.3937], ["C", 0.5586, 0.3481, 0.3957], ["C", 0.6568, 0.0534, 0.394], ["C", 0.7513, 0.7478, 0.3935], ["C", 0.8546, 0.4493, 0.3964], ["C", 0.9522, 0.1555, 0.3961], ["C", 0.0473, 0.8505, 0.3923], ["C", 0.1536, 0.5485, 0.3939], ["Si", 0.1019, 0.202, 0.3581], ["Si", 0.1999, 0.9005, 0.3566], ["Si", 0.3011, 0.5985, 0.3573], ["Si", 0.4039, 0.3004, 0.3585], ["Si", 0.5024, 0.0026, 0.3572], ["Si", 0.6003, 0.6977, 0.3573], ["Si", 0.7046, 0.3997, 0.3586], ["Si", 0.8039, 0.1033, 0.3579], ["Si", 0.8989, 0.7998, 0.3567], ["Si", 0.0017, 0.4985, 0.3583], ["C", 0.15, 0.05, 0.3214], ["C", 0.45, 0.15, 0.3214], ["C", 0.35, 0.45, 0.3214], ["C", 0.65, 0.55, 0.3214], ["C", 0.55, 0.85, 0.3214], ["C", 0.85, 0.95, 0.3214], ["C", 0.75, 0.25, 0.3214], ["C", 0.05, 0.35, 0.3214], ["C", 0.95, 0.65, 0.3214], ["C", 0.25, 0.75, 0.3214], ["Si", 0.0, 0.0, 0.2857], ["Si", 0.3, 0.1, 0.2857], ["Si", 0.2, 0.4, 0.2857], ["Si", 0.5, 0.5, 0.2857], ["Si", 0.4, 0.8, 0.2857], ["Si", 0.7, 0.9, 0.2857], ["Si", 0.6, 0.2, 0.2857], ["Si", 0.9, 0.3, 0.2857], ["Si", 0.8, 0.6, 0.2857], ["Si", 0.1, 0.7, 0.2857], ["C", 0.25, 0.25, 0.25], ["C", 0.35, 0.95, 0.25], ["C", 0.45, 0.65, 0.25], ["C", 0.55, 0.35, 0.25], ["C", 0.65, 0.05, 0.25], ["C", 0.75, 0.75, 0.25], ["C", 0.85, 0.45, 0.25], ["C", 0.95, 0.15, 0.25], ["C", 0.05, 0.85, 0.25], ["C", 0.15, 0.55, 0.25], ["Si", 0.1, 0.2, 0.2142], ["Si", 0.2, 0.9, 0.2142], ["Si", 0.3, 0.6, 0.2142], ["Si", 0.4, 0.3, 0.2142], ["Si", 0.5, 1.0, 0.2142], ["Si", 0.6, 0.7, 0.2142], ["Si", 0.7, 0.4, 0.2142], ["Si", 0.8, 0.1, 0.2142], ["Si", 0.9, 0.8, 0.2142], ["Si", 1.0, 0.5, 0.2142], ["C", 0.15, 0.05, 0.1785], ["C", 0.45, 0.15, 0.1785], ["C", 0.35, 0.45, 0.1785], ["C", 0.65, 0.55, 0.1785], ["C", 0.55, 0.85, 0.1785], ["C", 0.85, 0.95, 0.1785], ["C", 0.75, 0.25, 0.1785], ["C", 0.05, 0.35, 0.1785], ["C", 0.95, 0.65, 0.1785], ["C", 0.25, 0.75, 0.1785], ["Si", 0.0, 0.0, 0.1428], ["Si", 0.3, 0.1, 0.1428], ["Si", 0.2, 0.4, 0.1428], ["Si", 0.5, 0.5, 0.1428], ["Si", 0.4, 0.8, 0.1428], ["Si", 0.7, 0.9, 0.1428], ["Si", 0.6, 0.2, 0.1428], ["Si", 0.9, 0.3, 0.1428], ["Si", 0.8, 0.6, 0.1428], ["Si", 0.1, 0.7, 0.1428], ["C", 0.25, 0.25, 0.1071], ["C", 0.35, 0.95, 0.1071], ["C", 0.45, 0.65, 0.1071], ["C", 0.55, 0.35, 0.1071], ["C", 0.65, 0.05, 0.1071], ["C", 0.75, 0.75, 0.1071], ["C", 0.85, 0.45, 0.1071], ["C", 0.95, 0.15, 0.1071], ["C", 0.05, 0.85, 0.1071], ["C", 0.15, 0.55, 0.1071], ["Si", 0.0972, 0.2018, 0.0714], ["Si", 0.1971, 0.9036, 0.0717], ["Si", 0.2978, 0.6042, 0.0727], ["Si", 0.3977, 0.3047, 0.0726], ["Si", 0.499, 0.0016, 0.0728], ["Si", 0.5995, 0.6997, 0.0727], ["Si", 0.6999, 0.3998, 0.072], ["Si", 0.799, 0.0995, 0.0712], ["Si", 0.8987, 0.8006, 0.0716], ["Si", 0.9975, 0.5002, 0.0711], ["C", 0.142, 0.0528, 0.0348], ["C", 0.4459, 0.1527, 0.0379], ["C", 0.3449, 0.4565, 0.0375], ["C", 0.6483, 0.5495, 0.0371], ["C", 0.5471, 0.8505, 0.038], ["C", 0.8473, 0.9496, 0.0342], ["C", 0.7491, 0.2486, 0.0344], ["C", 0.0446, 0.3485, 0.0345], ["C", 0.9446, 0.652, 0.0351], ["C", 0.2457, 0.7536, 0.0365], ["Si", 0.9945, 0.0004, 0.9971], ["Si", 0.293, 0.1066, 0.0031], ["Si", 0.1946, 0.4077, 0.0022], ["Si", 0.4946, 0.5075, 0.0036], ["Si", 0.3944, 0.8041, 0.0033], ["Si", 0.696, 0.8917, 0.0027], ["Si", 0.5909, 0.2107, 0.0037], ["Si", 0.8964, 0.2985, 0.9971], ["Si", 0.7947, 0.5973, 0.0008], ["Si", 0.096, 0.7031, 0.0015], ["Si", 0.4643, 0.6458, 0.7732], ["Si", 0.7751, 0.5061, 0.7729], ["N", 0.0845, 0.8248, 0.5241], ["N", 0.2354, 0.666, 0.6056], ["Si", 0.0415, 0.9826, 0.6537], ["Si", 0.2348, 0.5113, 0.7057], ["N", 0.3555, 0.536, 0.7465], ["N", 0.7263, 0.7427, 0.9691], ["N", 0.5452, 0.8572, 0.4558], ["N", 0.3634, 0.4312, 0.4627], ["Si", 0.9042, 0.1579, 0.9046], ["N", 0.1476, 0.096, 0.569], ["N", 0.8557, 0.528, 0.8251], ["O", 0.198, 0.0137, 0.6719], ["O", 0.5314, 0.4031, 0.5322], ["O", 0.4074, 0.4647, 0.83], ["Si", 0.316, 0.056, 0.5574], ["N", 0.7824, 0.1015, 0.7262], ["N", 0.3483, 0.9529, 0.5125], ["Si", 0.2488, 0.8084, 0.5047], ["N", 0.9564, 0.124, 0.6287], ["N", 0.4709, 0.1637, 0.918], ["N", 0.7111, 0.2092, 0.5765], ["O", 0.4231, 0.1372, 0.6614], ["Si", 0.3911, 0.3057, 0.9399], ["Si", 0.552, 0.2861, 0.5722], ["O", 0.0195, 0.0683, 0.8761], ["Si", 0.1606, 0.3293, 0.7747], ["Si", 0.367, 0.1444, 0.8154], ["Si", 0.0336, 0.2273, 0.5888], ["Si", 0.443, 0.3026, 0.6661], ["N", 0.1003, 0.741, 0.8131], ["N", 0.2376, 0.4222, 0.5428], ["Si", 0.0144, 0.5966, 0.8], ["O", 0.8958, 0.016, 0.542], ["Si", 0.5338, 0.7852, 0.8576], ["N", 0.3574, 0.4327, 0.9038], ["Si", 0.59, 0.5305, 0.6195], ["N", 0.9876, 0.553, 0.5488], ["N", 0.455, 0.6592, 0.9735], ["N", 0.5441, 0.3126, 0.7139], ["N", 0.9538, 0.895, 0.6946], ["N", 0.6422, 0.3697, 0.8738], ["Si", 0.1184, 0.1156, 0.8353], ["Si", 0.782, 0.1625, 0.6264], ["O", 0.1453, 0.5551, 0.9779], ["N", 0.2503, 0.2253, 0.853], ["N", 0.0631, 0.3674, 0.4658], ["N", 0.7677, 0.2471, 0.4692], ["Si", 0.9107, 0.5139, 0.6024], ["O", 0.6625, 0.8615, 0.8335], ["N", 0.5785, 0.6347, 0.8857], ["N", 0.3602, 0.9426, 0.5979], ["N", 0.0531, 0.8643, 0.6136], ["N", 0.2514, 0.998, 0.819], ["Si", 0.9492, 0.6939, 0.5169], ["Si", 0.7849, 0.9147, 0.5144], ["N", 0.7249, 0.7948, 0.6973], ["Si", 0.7872, 0.9588, 0.6926], ["N", 0.9, 0.6197, 0.7499], ["O", 0.8243, 0.071, 0.8078], ["N", 0.2472, 0.7591, 0.4519], ["Si", 0.3538, 0.9901, 0.6519], ["Si", 0.8879, 0.7152, 0.6966], ["Si", 0.5982, 0.1998, 0.8796], ["N", 0.4571, 0.1415, 0.4586], ["O", 0.5688, 0.5909, 0.6716], ["Si", 0.2612, 0.4024, 0.8522], ["O", 0.1499, 0.0519, 0.453], ["Si", 0.8164, 0.4103, 0.8633], ["N", 0.3563, 0.9612, 0.9745], ["Si", 0.3792, 0.3486, 0.5148], ["Si", 0.0589, 0.4091, 0.5227], ["O", 0.0474, 0.8492, 0.9758], ["Si", 0.2434, 0.8236, 0.8141], ["Si", 0.7121, 0.262, 0.7124], ["O", 0.6544, 0.5518, 0.4557], ["O", 0.3057, 0.3958, 0.6742], ["Si", 0.5582, 0.746, 0.6913], ["N", 0.3389, 0.2674, 0.774], ["N", 0.6599, 0.0335, 0.5127], ["O", 0.5063, 0.7705, 0.7422], ["N", 0.4339, 0.8324, 0.6637], ["N", 0.7966, 0.7579, 0.5298], ["N", 0.4047, 0.7483, 0.8204], ["N", 0.9351, 0.1441, 0.964], ["Si", 0.8769, 0.1745, 0.7689], ["O", 0.0224, 0.3801, 0.6137], ["N", 0.5381, 0.1191, 0.8319], ["Si", 0.7976, 0.1854, 0.5251], ["N", 0.2559, 0.2601, 0.9732], ["O", 0.329, 0.6785, 0.5247], ["N", 0.5953, 0.5198, 0.7775], ["N", 0.1346, 0.4562, 0.816], ["N", 0.5308, 0.356, 0.9743], ["O", 0.7157, 0.0222, 0.6477], ["Si", 0.1009, 0.7029, 0.6367], ["Si", 0.5052, 0.4819, 0.8734], ["N", 0.5223, 0.8653, 0.9096], ["N", 0.9486, 0.6263, 0.6489], ["O", 0.8438, 0.451, 0.9765], ["O", 0.1183, 0.4118, 0.7304], ["N", 0.4114, 0.1992, 0.55], ["N", 0.9547, 0.6534, 0.4605], ["N", 0.4736, 0.6283, 0.5909], ["N", 0.9234, 0.3243, 0.893], ["O", 0.6274, 0.0386, 0.9754], ["O", 0.7585, 0.2858, 0.6622], ["Si", 0.4857, 0.0049, 0.9391], ["O", 0.8521, 0.9437, 0.4567], ["Si", 0.4631, 0.3956, 0.7558], ["Si", 0.5047, 0.9969, 0.4895], ["Si", 0.3137, 0.5742, 0.5654], ["N", 0.5146, 0.3654, 0.6205], ["N", 0.9527, 0.2736, 0.5404], ["Si", 0.0477, 0.9458, 0.5631], ["Si", 0.6952, 0.0242, 0.8357], ["Si", 0.3879, 0.769, 0.6113], ["N", 0.7448, 0.5102, 0.6014], ["Si", 0.5773, 0.7151, 0.9359], ["N", 0.7974, 0.3333, 0.7579], ["N", 0.0469, 0.1924, 0.7876], ["O", 0.177, 0.6575, 0.6876], ["N", 0.7382, 0.096, 0.8877]]}, "structure_after_r2scan": {"lattice_angstrom": [[8.708, 4.354, 0.0], [-4.354, 8.708, 0.0], [0.0, 0.0, 30.485]], "sites_fractional": [["Si", 0.0061, 0.9992, 0.4264], ["Si", 0.3023, 0.0976, 0.427], ["Si", 0.2092, 0.4014, 0.431], ["Si", 0.5081, 0.4953, 0.4304], ["Si", 0.4018, 0.797, 0.4242], ["Si", 0.6991, 0.8975, 0.426], ["Si", 0.6136, 0.1997, 0.432], ["Si", 0.9108, 0.3046, 0.4348], ["Si", 0.8033, 0.6003, 0.4302], ["Si", 0.0996, 0.6983, 0.4261], ["C", 0.2526, 0.2511, 0.3936], ["C", 0.3512, 0.9504, 0.3906], ["C", 0.4527, 0.6429, 0.3927], ["C", 0.5589, 0.3467, 0.3945], ["C", 0.6578, 0.0525, 0.3931], ["C", 0.7523, 0.748, 0.3928], ["C", 0.8551, 0.4484, 0.3952], ["C", 0.9528, 0.1543, 0.3949], ["C", 0.0485, 0.8496, 0.3912], ["C", 0.1548, 0.5471, 0.3927], ["Si", 0.1022, 0.2014, 0.358], ["Si", 0.2002, 0.9002, 0.3565], ["Si", 0.3015, 0.5985, 0.3572], ["Si", 0.4042, 0.3, 0.3584], ["Si", 0.5031, 0.0023, 0.3572], ["Si", 0.6012, 0.6977, 0.3574], ["Si", 0.7049, 0.3996, 0.3585], ["Si", 0.8043, 0.103, 0.3577], ["Si", 0.8995, 0.7999, 0.3567], ["Si", 0.0024, 0.4982, 0.3582], ["C", 0.15, 0.05, 0.3214], ["C", 0.45, 0.15, 0.3214], ["C", 0.35, 0.45, 0.3214], ["C", 0.65, 0.55, 0.3214], ["C", 0.55, 0.85, 0.3214], ["C", 0.85, 0.95, 0.3214], ["C", 0.75, 0.25, 0.3214], ["C", 0.05, 0.35, 0.3214], ["C", 0.95, 0.65, 0.3214], ["C", 0.25, 0.75, 0.3214], ["Si", 0.0, 0.0, 0.2857], ["Si", 0.3, 0.1, 0.2857], ["Si", 0.2, 0.4, 0.2857], ["Si", 0.5, 0.5, 0.2857], ["Si", 0.4, 0.8, 0.2857], ["Si", 0.7, 0.9, 0.2857], ["Si", 0.6, 0.2, 0.2857], ["Si", 0.9, 0.3, 0.2857], ["Si", 0.8, 0.6, 0.2857], ["Si", 0.1, 0.7, 0.2857], ["C", 0.25, 0.25, 0.25], ["C", 0.35, 0.95, 0.25], ["C", 0.45, 0.65, 0.25], ["C", 0.55, 0.35, 0.25], ["C", 0.65, 0.05, 0.25], ["C", 0.75, 0.75, 0.25], ["C", 0.85, 0.45, 0.25], ["C", 0.95, 0.15, 0.25], ["C", 0.05, 0.85, 0.25], ["C", 0.15, 0.55, 0.25], ["Si", 0.1, 0.2, 0.2142], ["Si", 0.2, 0.9, 0.2142], ["Si", 0.3, 0.6, 0.2142], ["Si", 0.4, 0.3, 0.2142], ["Si", 0.5, 1.0, 0.2142], ["Si", 0.6, 0.7, 0.2142], ["Si", 0.7, 0.4, 0.2142], ["Si", 0.8, 0.1, 0.2142], ["Si", 0.9, 0.8, 0.2142], ["Si", 1.0, 0.5, 0.2142], ["C", 0.15, 0.05, 0.1785], ["C", 0.45, 0.15, 0.1785], ["C", 0.35, 0.45, 0.1785], ["C", 0.65, 0.55, 0.1785], ["C", 0.55, 0.85, 0.1785], ["C", 0.85, 0.95, 0.1785], ["C", 0.75, 0.25, 0.1785], ["C", 0.05, 0.35, 0.1785], ["C", 0.95, 0.65, 0.1785], ["C", 0.25, 0.75, 0.1785], ["Si", 0.0, 0.0, 0.1428], ["Si", 0.3, 0.1, 0.1428], ["Si", 0.2, 0.4, 0.1428], ["Si", 0.5, 0.5, 0.1428], ["Si", 0.4, 0.8, 0.1428], ["Si", 0.7, 0.9, 0.1428], ["Si", 0.6, 0.2, 0.1428], ["Si", 0.9, 0.3, 0.1428], ["Si", 0.8, 0.6, 0.1428], ["Si", 0.1, 0.7, 0.1428], ["C", 0.25, 0.25, 0.1071], ["C", 0.35, 0.95, 0.1071], ["C", 0.45, 0.65, 0.1071], ["C", 0.55, 0.35, 0.1071], ["C", 0.65, 0.05, 0.1071], ["C", 0.75, 0.75, 0.1071], ["C", 0.85, 0.45, 0.1071], ["C", 0.95, 0.15, 0.1071], ["C", 0.05, 0.85, 0.1071], ["C", 0.15, 0.55, 0.1071], ["Si", 0.0976, 0.2012, 0.0709], ["Si", 0.1976, 0.9027, 0.0713], ["Si", 0.298, 0.6032, 0.0722], ["Si", 0.398, 0.304, 0.0721], ["Si", 0.4993, 0.0011, 0.0723], ["Si", 0.5995, 0.6996, 0.0723], ["Si", 0.7, 0.3998, 0.0716], ["Si", 0.7992, 0.0991, 0.0709], ["Si", 0.8991, 0.8001, 0.0713], ["Si", 0.9978, 0.4997, 0.0707], ["C", 0.1427, 0.0516, 0.0343], ["C", 0.4465, 0.1519, 0.0369], ["C", 0.345, 0.456, 0.0365], ["C", 0.6487, 0.5492, 0.0364], ["C", 0.5473, 0.8501, 0.0371], ["C", 0.8479, 0.9489, 0.0337], ["C", 0.7495, 0.2483, 0.0339], ["C", 0.0452, 0.3482, 0.0338], ["C", 0.9453, 0.6513, 0.0346], ["C", 0.2459, 0.7525, 0.0358], ["Si", 0.9956, 0.9984, 0.9964], ["Si", 0.2932, 0.1054, 0.0019], ["Si", 0.1947, 0.4071, 0.0009], ["Si", 0.4954, 0.5069, 0.0025], ["Si", 0.3946, 0.8029, 0.0021], ["Si", 0.6972, 0.8902, 0.002], ["Si", 0.5918, 0.2107, 0.003], ["Si", 0.8971, 0.2979, 0.9962], ["Si", 0.7956, 0.5964, 1.0], ["Si", 0.0964, 0.702, 0.0007], ["Si", 0.4693, 0.6382, 0.7725], ["Si", 0.7808, 0.4994, 0.7722], ["N", 0.086, 0.8189, 0.5225], ["N", 0.2389, 0.657, 0.6039], ["Si", 0.0477, 0.975, 0.6529], ["Si", 0.2409, 0.5025, 0.7049], ["N", 0.3629, 0.5284, 0.7447], ["N", 0.7284, 0.7415, 0.968], ["N", 0.5455, 0.8573, 0.4535], ["N", 0.3657, 0.4263, 0.4606], ["Si", 0.9085, 0.1562, 0.9043], ["N", 0.151, 0.0889, 0.5664], ["N", 0.8609, 0.5228, 0.8241], ["O", 0.2051, 0.007, 0.6699], ["O", 0.5369, 0.3935, 0.5298], ["O", 0.4116, 0.465, 0.8293], ["Si", 0.3196, 0.048, 0.5565], ["N", 0.7919, 0.0962, 0.7245], ["N", 0.3485, 0.9473, 0.5106], ["Si", 0.2509, 0.8007, 0.5038], ["N", 0.9602, 0.1141, 0.6265], ["N", 0.4724, 0.1617, 0.9167], ["N", 0.7142, 0.1985, 0.5748], ["O", 0.4303, 0.1305, 0.6581], ["Si", 0.3931, 0.3035, 0.9392], ["Si", 0.5564, 0.2786, 0.5709], ["O", 0.0231, 0.0661, 0.8754], ["Si", 0.1663, 0.3234, 0.7741], ["Si", 0.3714, 0.1407, 0.815], ["Si", 0.0366, 0.218, 0.5871], ["Si", 0.449, 0.296, 0.6644], ["N", 0.1046, 0.7382, 0.8102], ["N", 0.2422, 0.4139, 0.5403], ["Si", 0.0185, 0.5924, 0.7987], ["O", 0.8987, 0.0049, 0.5419], ["Si", 0.5375, 0.7836, 0.8567], ["N", 0.3601, 0.4296, 0.9027], ["Si", 0.5962, 0.5248, 0.6171], ["N", 0.9899, 0.5459, 0.5464], ["N", 0.4556, 0.6582, 0.9718], ["N", 0.5501, 0.3058, 0.712], ["N", 0.959, 0.8861, 0.6929], ["N", 0.6453, 0.3676, 0.8727], ["Si", 0.123, 0.1122, 0.8349], ["Si", 0.7856, 0.1535, 0.6254], ["O", 0.1452, 0.5549, 0.9763], ["N", 0.2543, 0.224, 0.8511], ["N", 0.0642, 0.3641, 0.4639], ["N", 0.7687, 0.2449, 0.4673], ["Si", 0.9135, 0.5078, 0.6007], ["O", 0.6668, 0.8582, 0.8324], ["N", 0.5818, 0.6332, 0.8848], ["N", 0.3649, 0.9327, 0.5961], ["N", 0.0609, 0.856, 0.6128], ["N", 0.2555, 0.9944, 0.8184], ["Si", 0.952, 0.6874, 0.5151], ["Si", 0.7874, 0.9085, 0.5146], ["N", 0.7306, 0.7867, 0.6959], ["Si", 0.7931, 0.9509, 0.6922], ["N", 0.9061, 0.6119, 0.7487], ["O", 0.8273, 0.0634, 0.8061], ["N", 0.2484, 0.7577, 0.45], ["Si", 0.3614, 0.982, 0.6503], ["Si", 0.8933, 0.7071, 0.6956], ["Si", 0.6021, 0.1974, 0.8791], ["N", 0.4579, 0.1386, 0.4567], ["O", 0.5758, 0.5844, 0.6691], ["Si", 0.2651, 0.4014, 0.8513], ["O", 0.1505, 0.0508, 0.4505], ["Si", 0.8193, 0.4097, 0.8635], ["N", 0.3561, 0.9596, 0.9729], ["Si", 0.384, 0.3408, 0.513], ["Si", 0.0627, 0.4017, 0.5216], ["O", 0.0482, 0.8473, 0.9746], ["Si", 0.2476, 0.82, 0.8143], ["Si", 0.7185, 0.2555, 0.7111], ["O", 0.6547, 0.5502, 0.4526], ["O", 0.311, 0.3878, 0.6728], ["Si", 0.5644, 0.7375, 0.6903], ["N", 0.3457, 0.262, 0.773], ["N", 0.6657, 0.0283, 0.5089], ["O", 0.5106, 0.7619, 0.741], ["N", 0.4419, 0.8251, 0.6619], ["N", 0.796, 0.7484, 0.5248], ["N", 0.4096, 0.7456, 0.8191], ["N", 0.9371, 0.1425, 0.9632], ["Si", 0.8822, 0.1689, 0.7682], ["O", 0.0263, 0.3722, 0.6105], ["N", 0.5434, 0.1165, 0.8311], ["Si", 0.8004, 0.1816, 0.5237], ["N", 0.2559, 0.2591, 0.9717], ["O", 0.3276, 0.6672, 0.522], ["N", 0.6011, 0.5127, 0.7754], ["N", 0.1398, 0.4532, 0.8144], ["N", 0.5328, 0.3551, 0.9729], ["O", 0.7209, 0.0131, 0.647], ["Si", 0.1067, 0.6937, 0.6361], ["Si", 0.5081, 0.4799, 0.8731], ["N", 0.5251, 0.8645, 0.9084], ["N", 0.952, 0.6199, 0.6472], ["O", 0.8437, 0.4503, 0.9753], ["O", 0.1247, 0.4028, 0.7293], ["N", 0.4181, 0.1892, 0.5472], ["N", 0.9572, 0.65, 0.4582], ["N", 0.4791, 0.6226, 0.588], ["N", 0.9273, 0.3217, 0.8918], ["O", 0.629, 0.0361, 0.9739], ["O", 0.7626, 0.2782, 0.6606], ["Si", 0.4869, 0.0036, 0.9382], ["O", 0.8568, 0.9436, 0.4544], ["Si", 0.4701, 0.3878, 0.7544], ["Si", 0.5051, 0.9945, 0.4888], ["Si", 0.3179, 0.5662, 0.564], ["N", 0.5173, 0.36, 0.6184], ["N", 0.9574, 0.2626, 0.5376], ["Si", 0.0522, 0.9372, 0.5629], ["Si", 0.6997, 0.0211, 0.8353], ["Si", 0.3924, 0.7594, 0.6105], ["N", 0.7487, 0.5005, 0.5974], ["Si", 0.5798, 0.7143, 0.9351], ["N", 0.8035, 0.3274, 0.7563], ["N", 0.0522, 0.1867, 0.7868], ["O", 0.1833, 0.6475, 0.6859], ["N", 0.7435, 0.0951, 0.8863]]}, "definitions": "The barrier for holes is the channel's valence edge less the insulator's, and that for electrons is the insulator's conduction edge less the channel's. By our own rule, the glass's valence edge passes over one filled level for every 20 anions, which in oxides usually puts it 0.2 to 0.7 eV under the highest, and with nitrogen can put it further. Its conduction edge passes over up to as many empty levels that are spread over fewer than ten atoms.", "run_times": ["r²SCAN and HSE06 on the channel's crystal in our DFT code (8 atoms): 9 s on 16 vCPUs (AMD EPYC).", "melt, quench and vibrations of the glass with PET-MAD, 6 runs (129 atoms): 2,822 to 3,154 s each on 4 vCPUs (AMD EPYC).", "r²SCAN relaxation of the glass in our DFT code, 5 runs (129 atoms): 83 to 142 s each on 16 vCPUs (AMD EPYC, Intel Xeon).", "levels of the glass in our DFT code, once with HSE06 and twice with dielectric-dependent PBE0, 5 runs (129 atoms): 141 to 441 s each on 16 vCPUs (AMD EPYC, Intel Xeon).", "r²SCAN relaxation of the glass in our DFT code, with no result: 363 s on 16 vCPUs (Intel Xeon).", "melt and quench of the insulator on the channel with PET-MAD, 10 runs (254 atoms): 746 to 1,854 s each on 16 vCPUs (AMD EPYC, Intel Xeon).", "r²SCAN relaxation of the stack in our DFT code, 10 runs (254 atoms): 53 to 211 s each on 16 vCPUs (AMD EPYC, Intel Xeon)."]}